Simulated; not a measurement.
{"formula": "AcON", "space_group": "C2/m", "property": "relaxed structure and formation energy", "method": {"name": "r²SCAN", "program": "dft", "known_error": "On oxides and halides in our tests, it missed measured formation enthalpies by 0.07 eV per atom and volumes by 1% on average."}, "notes": ["A learned potential took the relaxation's first steps, and DFT finished it. No distortion of lower symmetry was looked for, except any that an order of spins or orbitals brings, so the crystal may be unstable against one.", "The values with spin–orbit coupling rest on a further run, with no atom moved and the spins started along c. All the others leave it out.", "The hull is built from a list of measured and predicted phases of these elements, in the same method. Most of those were relaxed by a learned potential and then loosely by DFT, which in a few left the potential's cell as it was.", "The formation energy is relative to fcc Ac, O₂ molecules and N₂ molecules.", "Our list of phases has no other structure of this formula, so none was compared.", "Actinium has no stable isotope, so this crystal is radioactive.", "Its gap is called direct or indirect in the zone of the magnetic cell, which is twice as large as the crystal's primitive cell and folds its bands.", "r²SCAN can choose the wrong magnetic order, or give one to a crystal that really has none."], "caution": "Some of these results are doubtful; see the notes after them.", "structure": {"cell": {"a": 7.164, "b": 4.16, "c": 7.054, "beta": 84.43}, "sites": [["Ac", "4i", 0.1488, 0, 0.728], ["O", "4i", 0.1822, 0, 0.3743], ["N", "4i", 0.0643, 0.5, 0.0537]], "relaxed_in": "r²SCAN", "before_relaxation": {"source": "a calculated one from the Alexandria database", "space_group": "C2/m", "cell": {"a": 6.611, "b": 4.555, "c": 6.974, "beta": 90.41}, "sites": [["Ac", "4i", 0.1795, 0, 0.7295], ["O", "4i", 0.1843, 0, 0.3715], ["N", "4g", 0, 0.3616, 0]]}}, "values": {"formation_energy_eV_per_atom": -2.347, "energy_above_hull_meV_per_atom": 0, "cohesive_energy_eV_per_atom": 6.06, "band_gap_eV": 0.97, "gap_is_direct": false, "least_direct_gap_eV": 1.0, "density_g_per_cm3": 8.16, "volume_Å3_per_atom": 17.44, "magnetic_order": "antiferromagnetic", "kind_of_order_is_decided_in_this_method": true, "net_moment_μB_per_formula_unit": 0.0, "formation_energy_with_spin_orbit_eV_per_atom": -2.341, "band_gap_with_spin_orbit_eV": 0.97, "dimensions_of_bonding": 3, "is_polar": false, "nearest_neighbours_Å": {"N–N": 1.25, "Ac–O": 2.48}, "neighbours": {"Ac": "4 O (3 at 2.48 and 1 at 2.54 Å) and 5 N (1 at 2.69, 2 at 2.93 and 2 at 3.11 Å)", "O": "4 Ac (3 at 2.48 and 1 at 2.54 Å)", "N": "1 N at 1.25 Å and 5 Ac (1 at 2.69, 2 at 2.93 and 2 at 3.11 Å)"}, "shortest_distances_of_other_pairs_Å": {"Ac–Ac": 3.98}, "lowest_mixture_of_other_formulas": [{"formula": "Ac2O3", "space_group": "P-3m1", "share_of_atoms": 0.556, "formation_energy_eV_per_atom": -3.6, "structure_is_from": "the Materials Project"}, {"formula": "AcN2", "space_group": "C2/c", "share_of_atoms": 0.333, "formation_energy_eV_per_atom": -0.937, "structure_is_from": "Alexandria"}, {"formula": "N2", "space_group": "Pa-3", "share_of_atoms": 0.111, "formation_energy_eV_per_atom": -0.016, "structure_is_from": "the Materials Project"}], "energy_above_that_mixture_meV_per_atom": -33}, "notes_on_the_results": {"notes": ["Through its 4 O and 5 N, Ac shares faces with 3 Ac, and edges with 11 Ac.", "Where a spin is spread over several atoms, as here, the gap in r²SCAN was typically about half of HSE06's in our tests."]}, "run_times": {"relaxation_and_ground_state": ["The learned potential PET-MAD, first guess at the structure, which DFT may not use (6 atoms): 11 s on 4 vCPUs (AMD EPYC).", "r²SCAN single point, 23 runs: from 8 s (6 atoms, 108 k-points, light settings) to 4.3 min (12 atoms, 54 k-points, spin-polarised, light settings) on 4 vCPUs (Intel Xeon), summing to 26 min.", "r²SCAN single point, 12 runs (spin-polarised): from 5 s (12 atoms, 196 k-points, light settings) to 1.9 min (12 atoms, 432 k-points) on 16 vCPUs, summing to 7.8 min.", "r²SCAN relaxation, 11 runs: from 20 s (6 atoms, 360 k-points, 4 steps) to 6.9 min (24 atoms, 50 k-points, spin-polarised, 7 steps) on 16 vCPUs, summing to 21 min.", "r²SCAN relaxation (6 atoms, 180 k-points, 9 steps): 1.9 min on 4 vCPUs (Intel Xeon).", "r²SCAN single point with band energies, 2 runs (12 atoms, 200 k-points, spin-polarised): 14 s (bands at 88 k-points) and 21 s (bands at 12 k-points) on 16 vCPUs.", "r²SCAN single point with band energies (12 atoms, 36 k-points, bands at 9 k-points, spin-polarised): 35 s on 4 vCPUs (Intel Xeon).", "r²SCAN+SOC single point with band energies (12 atoms, 36 k-points, bands at 9 k-points): 27 s on 16 vCPUs (AMD EPYC).", "Together these used 10 vCPU-hours."]}}